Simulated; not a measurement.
{"formula": "Cu3Au", "space_group": "P6_3/mmc", "property": "relaxed structure and formation energy", "method": {"name": "r²SCAN", "program": "our DFT code", "known_error": "On alloys and other crystals with few anions or none in our tests, it missed measured formation enthalpies by 0.05 eV per atom and volumes by 1.5% on average. Its competing phases and elements may have used any of our builds. Put on one zero, their energies agreed within 0.13 meV per atom in nine of ten, but about one magnetic run in fifty ended in another state."}, "notes": ["A learned potential took the relaxation's first steps, and DFT finished it. No distortion of lower symmetry was looked for, except any that an order of spins or orbitals brings, so the crystal may be unstable against one.", "The values with spin–orbit coupling rest on a further run, with no atom moved. All the others leave it out. In our tests on six compounds, our DFT code and VASP differed by 0.01 eV per atom on average in the coupling's effect on the formation energy.", "The hull is built from a list of measured and predicted phases of these elements, in the same method. Most of those were relaxed by a learned potential and then loosely by DFT, which in a few left the potential's cell as it was.", "In our tests the cohesive energies of 22 transition metals missed by 0.4 eV per atom on average, and a compound carries its elements' errors in proportion.", "The states at the Fermi level are averaged over about 0.1 eV.", "The formation energy is relative to fcc Cu and fcc Au."], "values": {"formation_energy_eV_per_atom": -0.034, "energy_above_hull_meV_per_atom": 8, "cohesive_energy_eV_per_atom": 3.81, "band_gap_eV": 0.0, "states_at_fermi_level_per_eV_per_atom": 0.31, "unenhanced_sommerfeld_coefficient_mJ_per_K2_per_mol_of_atoms": 0.73, "density_g_per_cm3": 12.36, "volume_Å3_per_atom": 13.02, "magnetic_order": "none", "formation_energy_with_spin_orbit_eV_per_atom": -0.045, "band_gap_with_spin_orbit_eV": 0.0, "states_at_fermi_level_with_spin_orbit_per_eV_per_atom": 0.31, "dimensions_of_bonding": 3, "is_polar": false, "nearest_neighbours_Å": {"Cu–Cu": 2.55, "Cu–Au": 2.64}, "neighbours": {"Cu": "8 Cu (2 at 2.55, 4 at 2.61 and 2 at 2.73 Å) and 4 Au (2 at 2.64 and 2 at 2.67 Å) [anticuboctahedron]", "Au": "12 Cu (6 at 2.64 and 6 at 2.67 Å) [anticuboctahedron]"}, "shortest_distances_of_other_pairs_Å": {"Au–Au": 3.73}, "lowest_mixture_of_other_formulas": [{"formula": "Cu8Au3", "space_group": "C2/m", "share_of_atoms": 0.917, "formation_energy_eV_per_atom": -0.035, "structure_is_from": "Alexandria"}, {"formula": "Cu", "share_of_atoms": 0.083}], "energy_above_that_mixture_meV_per_atom": -2}, "measured": ["Measured on Cu3Au (Fm-3m): Sommerfeld coefficient 0.68 mJ/(K²·mol of atoms) (disordered).", "Measured on Cu3Au (disordered fcc (A1), Fm-3m): Sommerfeld coefficient 0.68 mJ/(K²·mol of atoms).", "Measured on Cu3Au (phase not stated): band gap 0 eV (metallic, no gap).", "Measured on Cu3Au (Fm-3m): band gap 0 eV (a metal, no gap).", "Measured on AuCu3 (phase not stated): formation enthalpy -27.5 kJ/mol (298 K).", "Measured on AuCu3 (phase not stated): formation enthalpy -0.0742 eV/atom (298.15 K).", "Measured on AuCu3 (Pm-3m): formation enthalpy -29 kJ/mol (320 K).", "Measured on Cu3Au (Pm-3m): volume 13.08 Å³/atom (diffraction)."], "structure": {"cell": {"a": 5.286, "c": 4.303}, "sites": [["Cu", "6h", 0.839, 0.678, 0.25], ["Au", "2c", "1/3", "2/3", 0.25]], "relaxed_in": "r²SCAN", "before_relaxation": {"source": "a calculated one from the Alexandria database", "space_group": "P6_3/mmc", "cell": {"a": 5.386, "c": 4.326}, "sites": [["Cu", "6h", 0.8396, 0.6792, 0.25], ["Au", "2c", "1/3", "2/3", 0.25]]}}, "notes_on_the_results": {"notes": ["The crystal lies 8 meV per atom above another structure of this formula, a measured one (COD 9013496) in space group Pm-3m. That structure has a formation energy of −0.041 eV per atom and 13.0 Å³ per atom, and is listed with 4 atoms in its primitive cell. On its own mesh of k-points, that structure's gap is zero in r²SCAN.", "The relaxed crystal is itself among the listed phases, one built by analogy with a form of Ag₃Au.", "No lower state came from starting with parallel spins."]}, "run_times": {"relaxation_and_ground_state": ["The learned potential PET-MAD, first guess at the structure, which DFT may not use (8 atoms): 10 s on 4 vCPUs (Intel Xeon).", "Our DFT code, r²SCAN single point, 5 runs (8 atoms): from 12 s (150 k-points, spin-polarised) to 44 s (1,200 k-points) on 4 vCPUs (Intel Xeon), summing to 1.8 min.", "Our DFT code, r²SCAN relaxation (8 atoms, 441 k-points, 6 steps): 40 s on 4 vCPUs (Intel Xeon).", "Our DFT code, r²SCAN relaxation (8 atoms, 1,200 k-points, 4 steps): 11 s on 16 vCPUs (Intel Xeon).", "Our DFT code, r²SCAN single point with band energies (8 atoms, 576 k-points, bands at 182 k-points): 30 s on 4 vCPUs (Intel Xeon).", "Our DFT code, r²SCAN single point with density of states (8 atoms, 252 k-points, 2,016-point k-mesh for the density of states): 25 s on 4 vCPUs (Intel Xeon).", "Our DFT code, r²SCAN+SOC single point with density of states (8 atoms, 252 k-points, 2,016-point k-mesh for the density of states): 27 s on 16 vCPUs (Intel Xeon).", "Together these used 24 vCPU-minutes."]}}